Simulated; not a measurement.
{"formula": "MnTiO3", "space_group": "R-3", "property": "Bader charges", "method": {"name": "r²SCAN+U (U = 1.7 eV on Mn and 1.4 eV on Ti), with Bader's analysis of the density", "program": "our DFT code", "known_error": "In our tests on over 100 crystals, our DFT code's and VASP's mean charges of an element differed by 0.01 e in the median, and by about 0.3 e at most, in perchlorates, where our DFT code's match a calculation with all the electrons."}, "notes": ["A Bader charge is not an oxidation state: in a salt it's usually smaller, and in an alloy it also counts how the atoms share the space.", "Our own script averages the atoms' charges, and gives any maximum of the density on a bond between two like atoms of a non-metal or metalloid to those atoms.", "The remaining notes are on the crystal's structure and ground state.", "In our tests on oxides of divalent Mn or Ni, the gap in r²SCAN with a U was mostly too narrow, by up to 1.8 eV.", "r²SCAN+U can choose the wrong magnetic order, or give one to a crystal that really has none."], "values": {"mean_charges_e": {"Mn": 1.57, "Ti": 2.35, "O": -1.31}, "mean_basin_volumes_Å3": {"Mn": 9.8, "Ti": 7.0, "O": 12.6}}, "structure": {"cell": {"a": 5.143, "c": 14.29}, "sites": [["Mn", "6c", 0, 0, 0.1408], ["Ti", "6c", 0, 0, 0.3525], ["O", "18f", 0.015, 0.3775, 0.9227]], "relaxed_in": "r²SCAN+U (U = 1.7 eV on Mn and 1.4 eV on Ti)", "starting_structure": "a measured one from the Crystallography Open Database"}, "ground_state": {"method": "r²SCAN+U", "program": "our DFT code", "energy_above_hull_meV_per_atom": 0, "magnetic_order": "antiferromagnetic"}, "run_times": {"this_property": ["Our DFT code, r²SCAN+U single point with Bader charges (10 atoms, 7×7×7 k-mesh, spin-polarised): 56 s on 4 vCPUs (Intel Xeon)."]}}